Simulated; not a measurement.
{"formula": "NiAl", "space_group": "Pm-3m", "property": "relaxed structure and ground state", "method": {"name": "vdW-DF-cx", "program": "VASP 6.6.1", "in_general": "The crystal is relaxed with density functional theory in VASP, a plane-wave PAW code, using vdW-DF-cx, a nonlocal van der Waals functional, with spin. DFT starts from a learned potential's guess (PET-MAD or PET-OMat) where that lies near the starting structure, and from the starting structure too where the guess goes far. A few collinear magnetic orders are tried wherever a moment survives, and the relaxation keeps the starting symmetry unless such an order lowers it. All this is at 0 K, for perfectly ordered crystals, without zero-point energy, spin–orbit coupling or a Hubbard U. VASP gives the energies, forces and stresses, and our own optimiser moves the atoms and the cell, with the stress corrected for the finite cutoff."}, "structure": {"cell": {"a": 2.87}, "sites": [["Ni", "1a", 0, 0, 0], ["Al", "1b", 0.5, 0.5, 0.5]], "relaxed_in": "vdW-DF-cx", "starting_structure": "a measured one from the Crystallography Open Database", "before_relaxation": {"space_group": "Pm-3m", "cell": {"a": 2.881}, "sites": [["Ni", "1a", 0, 0, 0], ["Al", "1b", 0.5, 0.5, 0.5]]}}, "values": {"volume_Å3_per_atom": 11.82, "density_g_per_cm3": 6.02, "formation_energy_eV_per_atom": -0.663, "band_gap_eV": 0.0, "magnetic_order": "none"}, "measured": ["Measured at an unlisted temperature: a = 2.881 Å (Wyckoff, Crystal Structures, volume 1, 1963; COD 9008802). The relaxed volume is 1.1% smaller."], "notes_on_the_results": {"notes": ["Relaxed NiAl: space group Pm-3m, 2 atoms in the primitive cell, 11.82 Å³ per atom, 6.02 g/cm³", "Neighbours: Ni has 8 Al at 2.49 Å and 6 Ni at 2.87 Å. Al has 8 Ni at 2.49 Å and 6 Al at 2.87 Å.", "Formation energy: −0.663 eV per atom, from ferromagnetic fcc Ni (space group Fm-3m) and fcc Al (space group Fm-3m).", "Magnetism: no moments. No lower state came from starting with parallel spins.", "Band gap (vdW-DF-cx): none, so it is a metal. The density of states at the Fermi level, averaged over about 0.1 eV, is 0.40 per eV per atom."]}, "run_times": {"this_calculation": ["VASP, vdW-DF-cx single point, 4 runs (2 atoms, light settings): from 12 s (13×13×13 k-mesh) to 22 s (13×13×13 k-mesh, spin-polarised) on 16 vCPUs, summing to 68 s.", "The learned potential PET-OMat, finite-difference Hessian to precondition DFT's relaxation, 2 runs (2 atoms): 9 to 11 s each on 4 vCPUs (Intel Xeon).", "VASP, vdW-DF-cx relaxation, 2 runs (2 atoms, 3 steps): 30 s (2,048 k-points) and 44 s (4,394 k-points) on 16 vCPUs.", "VASP, vdW-DF-cx single point with band energies (2 atoms, 2,048 k-points, bands at 176 k-points): 20 s on 16 vCPUs (AMD EPYC).", "Together these used 45 vCPU-minutes."]}}